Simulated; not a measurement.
{"formula": "GeSiS4", "space_group": "I-4", "property": "point defect", "of": {"defect": "Mn on Ge's site"}, "method": {"name": "r²SCAN supercell at one k-point, searched from several starting structures in PBEsol, corrected for its size, and set against HSE06's band edges", "program": "VASP 6.6.1, with our DFT code for the band edges and the permittivity, and pydefect 0.10.1 for the correction", "known_error": "Twenty-nine levels of Ti to Cu, nearly all in tetrahedral semiconductors, were 0.2 eV from measured ones on average, but both in gaps of over 3.5 eV were 0.8 too high; formation energies were 0.5 eV off for Schottky and Frenkel pairs, nearly all in halides, and a like calculation of neutral oxygen vacancies was 0.8 eV off."}, "notes": ["Charges from +3 to −3 were calculated, in a supercell of 48 atoms whose images lie 11.2 Å apart. There, at one mean-value k-point, away from Γ, VASP relaxed 36 defect structures with PBEsol, and then, with r²SCAN, the best at each charge that the defect held. A relaxation stops, often at its first step in the second functional, once it is predicted to gain under 4 meV more in the first or 8 meV in the second, and that gain is counted. One that runs out of steps may have up to 50 meV left. The size correction (after Kumagai and Oba) uses a static permittivity of 7.2 to 8.6 by axis.", "Where Mn has a partly filled d or f shell, its levels are less sure, since r²SCAN misplaces such a shell.", "The remaining notes are on the crystal's structure and ground state.", "The gap in r²SCAN is typically 20 to 30% too narrow, by our tests."], "caution": "Some of these results are doubtful; see the notes after them.", "values": {"host_band_gap_eV": 3.58, "stable_charges": [1, 0, -1, -2], "transition_levels": [{"charges": "+1/0", "above_valence_band_eV": 0.76, "below_conduction_band_eV": 2.82}, {"charges": "0/-1", "above_valence_band_eV": 1.47, "below_conduction_band_eV": 2.11}, {"charges": "-1/-2", "above_valence_band_eV": 2.54, "below_conduction_band_eV": 1.04}], "formation_energy_with_fermi_level_at_valence_band_top_eV": {"+2": 0.97, "+1": 0.79, "0": 1.56, "-1": 3.03, "-2": 5.57, "-3": null}, "formation_energy_with_fermi_level_in_mid_gap_eV": 1.24, "growth_for_these_energies": {"favours_the_defect": "most", "chemical_potentials_from_elements_at_0_K_eV": {"Mn": -2.16, "Ge": -1.02}, "in_equilibrium_with": ["the phases into which the crystal would decompose, in its place", "solid SiS₂ from the Materials Project", "solid MnS₂ (structure by analogy)"]}, "unpaired_electrons": {"+1": 2, "0": 3, "-1": 4, "-2": 5}, "capture_of_a_carrier": {"charge_before": 0, "captures": "electron", "zero_phonon_line_eV": 2.11, "relaxation_energy_eV": null, "mean_phonon_energy_meV": null, "huang_rhys_factor": null, "classical_barrier_to_nonradiative_capture_eV": null, "emission_peak_if_radiative_eV": null, "emission_width_at_300_K_eV": null}}, "structure": {"cell": {"a": 5.616, "c": 8.853}, "sites": [["Ge", "2a", 0, 0, 0], ["Si", "2c", 0, 0.5, 0.25], ["S", "8g", 0.223, 0.2591, 0.1288]], "relaxed_in": "r²SCAN", "starting_structure": "a calculated one from the Alexandria database"}, "ground_state": {"method": "r²SCAN", "program": "our DFT code", "energy_above_hull_meV_per_atom": 9, "magnetic_order": "none"}, "notes_on_the_results": {"notes": ["Aligned by the mean electrostatic potential, HSE06's valence-band top lies 0.46 eV below r²SCAN's, and its conduction-band bottom 0.30 eV above r²SCAN's, whose gap is 2.82 eV with the supercell's settings. Unless it is said below, a deep level stays put while those edges move, so its depth changes by that edge's shift.", "At a charge of +1, with two unpaired electrons and 84% of the atoms' spin on one Mn, it has 4 S at 2.13 Å, where Ge had 4 S at 2.23 Å. At a charge of 0, with three unpaired electrons and 89% of the atoms' spin on one Mn, it has 4 S at 2.19 to 2.21 Å, where Ge had 4 S at 2.23 Å. At a charge of −1, with four unpaired electrons and 96% of the atoms' spin on one Mn, it has 4 S at 2.29 Å, where Ge had 4 S at 2.23 Å. At a charge of −2, with five unpaired electrons and 97% of the atoms' spin on one Mn, it has 4 S at 2.38 Å, where Ge had 4 S at 2.23 Å.", "These energies put the crystal 9 meV per atom above its competing phases of other formulas, which is within the functional's error, so it is taken as level with them, which narrows the chemical potentials' range or fixes them.", "At a charge of 0 the defect can capture an electron from the conduction-band bottom, which frees 2.11 eV. The energy that the atoms then give to phonons is too sensitive to the small forces that were left on the initial structure, so it isn't given, and nor is what follows from it. Any error in HSE06's gap passes into these energies. Transitions within Mn's own d or f shells weren't calculated. The electron is taken from its band's edge, though by this method it first traps itself in this crystal, by perhaps 0.25 eV, which would lower the zero-phonon line by as much.", "With the Fermi level at the valence-band top, the formation energy is 1.80 eV at a charge of +3. By these runs that charge is never stable, and in a larger cell the defect may not keep it.", "Elemental Mn is taken as antiferromagnetic, body-centred cubic δ-Mn. That came out below α-Mn, the real form at room temperature, in the collinear magnetic orders that we calculated. With the Fermi level near enough to the conduction-band bottom its energy may be below zero, and if so it would form until it had pushed the Fermi level back.", "The size correction reaches 1.7 eV, so the energy at a charge of −3 is less sure. Only the nearest neighbours are listed, so longer bonds may be left out. HSE06 often makes so wide a gap too narrow, by a few tenths of an eV or, in the widest, by over 2 eV, so levels may lie further from one edge or both than is given, and one just inside the true gap may be missed. The edges' error also passes into the formation energies of charged states, and of those with a shallow or localised carrier.", "At one or more charges, the potentials at the distant atoms, on which the correction for the supercell's size is aligned, disagree among themselves. So that correction is unusually uncertain there, and the values that it's likeliest to spoil aren't given."]}, "run_times": {"this_property": ["Our DFT code, r²SCAN single point (6 atoms, 4×4×4 k-mesh): 13 s on 4 vCPUs (AMD EPYC 7571).", "Our DFT code, HSE06 single point with band energies (6 atoms, 4×4×4 k-mesh, bands at 2 k-points): 17 s on 16 vCPUs (AMD EPYC).", "Our DFT code, r²SCAN single point with band energies (6 atoms, 5×5×5 k-mesh, bands at 4 k-points): 7 s on 4 vCPUs (AMD EPYC).", "Our DFT code, r²SCAN DFPT Γ-point phonons, permittivity and Born charges with their ground state (6 atoms, 4×4×4 k-mesh, further k-points of its own for the field's response): 29 s on 4 vCPUs (Intel Xeon Platinum 8488C).", "pydefect, finite-size charge corrections, 39 runs: 1 to 2 s each on 4 vCPUs, summing to 76 s.", "Its runs, timed or not, include those on the perfect crystal, and any on an element, but not those behind its hull of competing phases."]}}